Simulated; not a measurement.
{"what": "the O 1s, Hf 4f and Ti 2p XPS lines at a defect", "defect": "interstitial O", "place": "1.2 Å from the electrode's outer plane at interface 1", "stack": "orthorhombic Hf₀.₅Zr₀.₅O₂ between TiN(111) electrodes with 5.6 more O per nm²", "series": ["XPS lines: Interstitial O, in a stack of orthorhombic Hf₀.₅Zr₀.₅O₂ between TiN(111) electrodes with 5.6 more O per nm², by its depth", "XPS lines: Interstitial O at the interface, for orthorhombic Hf₀.₅Zr₀.₅O₂ between electrodes, by the electrode", "XPS lines: Interstitials at interface 1, in a stack of orthorhombic Hf₀.₅Zr₀.₅O₂ between TiN(111) electrodes with 5.6 more O per nm², by the element"], "model": "The clean cell has 374 atoms and an area of 160 Å², with sides of 15.2 and 10.5 Å. It repeats the electrode and the oxide with no vacuum, so it's a shorted capacitor with two interfaces, whose outer planes of metal are 18.1 Å apart. The electrode is 7 atomic planes of rock-salt TiN(111), ending in Ti. It's strained by +1.6% and +1.3% in the plane, to fit the oxide, which has r²SCAN's lattice. The oxide has 9 O atoms beyond its formula for each interface. Its interior is polarised across the layers, from interface 2 towards interface 1, and its planes of Hf and Zr alternate. From interface 1 to 2, its planes of 12 cations have 20, 24, 25, 24, 24, 24 and 21 O atoms before, between and after them. The oxide's first layer at interface 1 is polarised the other way, which makes a head-to-head wall about 5 Å in, with an extra O atom. The learned potential PET-MAD annealed its faces from 2200 K, with springs that kept the electrode whole and the layers from mixing. r²SCAN took the lowest of 3 such stacks, tried 14 local disturbances on it (none of the last round lowered it by over 0.06 eV), and relaxed its atoms and period. It is one model, and a real interface has many structures. The Zr atoms at the head-to-head wall can trap electrons, which then count in the charge state of a defect beside them.", "method": "XPS binding energies by ΔSCF in VASP 6.6.1, with plane waves to 420 eV and PAW potentials, in the meta-GGA r²SCAN, the meta-GGA LAK and the GGA PBEsol, each self-consistent. A binding energy is the total energy with one core electron taken from one atom, less the ground state's, with the atoms held. The valence electrons relax about the hole. The hole is spherical and has no spin, and the other core electrons are frozen, so there are no multiplets, spin–orbit splittings, satellites or widths. The structures were relaxed beforehand in our DFT code's r²SCAN. The runs have the one k-point (¼, ¼, 0), 0.2 eV of Gaussian smearing and no spin. The electron goes to the Fermi level, so the cell stays neutral. The hole's periodic images are removed by this study's own model of a Gaussian charge between grounded plates, with the oxide's calculated optical permittivity. The metal's electrons screen the hole, partly on its own atom, whose gain is counted in the bands within about 1 eV of the Fermi level. Holes are made only in the metal and within about 5.5 Å of it, since in so small a cell a further one and its images can pull the oxide's conduction band down to the Fermi level. The defect has the lowest form that a search found near its site, from starts that were built by rule or proposed by learned potentials. It's named as it was built, and its bonds show what it became. Only a few of the added and near atoms have a hole. Most near ones were picked for a bond to an added atom or for the largest change of their potential in our DFT code, so they aren't typical. The Fermi level sets its charge. Its own images are removed by that model too, with the static permittivity and a charge that is fitted to the far atoms' levels. The PAW files are Hf_sv_GW, N, O, Ti_sv and Zr_sv. Where mixing didn't settle, a run went on by direct minimisation, and any error from FEXCP is that first try's.", "known_errors": "Against measurements, this study's HSE06 values (r²SCAN's at metals) were off on average by 0.32 eV (28.4%) in 55 shifts of atoms at interfaces or defects (with the right sign in 50 of the 51 of 0.3 eV or more), 0.33 eV (12.1%) in 16 shifts between layers (with the right sign in 16 of the 16 of 0.3 eV or more) and 0.42 eV (42% of a typical shift of 1 eV) in 38 lines counted from another element's or from a metal's Fermi level. Our marks are 25% with nine right signs in ten for each of the first two groups, and 0.5 eV for the third. By those, the first misses. Without GeO₂'s values, whose miss led us to change Ge's PAW file, the first group was 0.29 eV (26.6%) off, and the first misses. 49 more measured values have no calculated one. A measured peak's assignment to a bonding is itself often inferred, and some were measured on another shell, as Ga's and Ge's 3d. Of the shifts in the first two groups, O's 12 were 0.50 eV (32.1%) off. As a test of the frozen core, HSE06's shifts between gas molecules were set against all-electron ΔSCF in PySCF: O 1s was, on average over 15 shifts, 0.02 eV (1%) off; Hf 4f was, on average over 3 shifts, 0.29 eV (21%) too large; Ti 2p was, in one shift, 0.29 eV (7%) too large. The oxide's binding energies include this model's interface dipole, and are probably too high: against 18 measurements, such stacks' barriers for electrons in our DFT code's HSE06 were 0.8 eV off on average (25%) with oxidised interfaces and 1.3 eV (42%) with stoichiometric ones, mostly too low. In r²SCAN, in two stacks on Ru, a 4 × 4 mesh of k-points lowered the metal's line by 0.12 to 0.13 eV, which can be most of a metal atom's shift, and six of the oxide's by up to 0.06 eV (6% of a shift of 1 eV). In four stacks, twice the area moved eight of the oxide's lines by −0.07 to +0.12 eV. It raised most those whose hole draws part of an electron into the oxide, as happens where the barrier is low. ", "notes": ["With the defect, O361 lies 2.9 Å from its own site in the clean stack; the added O375 has taken the site of O361; 9 bonds beyond the defect's own atoms have formed or broken, so the changes include a rearrangement of the stack.", "The oxide's first layer at interface 1 is polarised the other way, which makes a head-to-head wall about 5 Å in, with an extra O atom. The Zr atoms at the head-to-head wall can trap electrons, which then count in the charge state of a defect beside them.", "No value is given where the hole and its periodic images pull an empty level of the oxide down to the Fermi level, and so draw electrons from the metal, which sudden photoemission need not do. That is so in r²SCAN, LAK and PBEsol for Hf299 in the clean stack, Hf303 in the clean stack, Hf308 in the clean stack, O186 in the clean stack, O174 in the clean stack, Hf157 with the defect and O361 with the defect.", "A hole within 3.5 Å of the metal can take much of an electron from it. Its value is then that of this well-screened state, which lies up to about 1 eV under the poorly screened one, may hold only part of the line's intensity, and doesn't count in a mean line. That is so in r²SCAN, LAK and PBEsol for Hf157 in the clean stack."], "conventions": "A shift is positive where the binding energy is higher, and counts from a layer's mean line in the clean stack: O 1s and Hf 4f from that of the orthorhombic Hf₀.₅Zr₀.₅O₂ and Ti 2p from that of the electrode. A mean line is that of the layer's regular inner atoms, with their mean initial state and the mean screening of up to three of them. In the oxide they are those 3 to 5.5 Å from the metal, which screens them more than it would a thick film, and so unevenly that this zero is uncertain by a few tenths of an eV. A shift's initial-state part is that of the core's Kohn–Sham level in the ground state, and its final-state part is the rest, which comes from how the hole is screened. Each binding energy is calculated as a difference from the same line in a gas, and put on an absolute scale by the measured O 1s at 539.9 eV in H₂O (as given in Huang, J. Chem. Theory Comput., 20, 7990, 2024) and Ti 2p₃/₂ at 465.4 eV in TiCl₄ (as given in Kahk, Faraday Discuss., 236, 364, 2022). A shift uses no measured value. Bader charges are our DFT code's, in r²SCAN, without the hole. Atoms keep their numbers in the clean stack. A depth counts from the plane that divides two layers, which an interface's own atoms can lie on either side of. Added atoms follow the last. A change is an atom's binding energy with the defect, less its own in the clean stack. Places in Å count from the defect's centre, with z across the layers.", "mean_lines_of_the_clean_stack": [{"line": "Ti 2p", "layer": "electrode", "inner_atoms": 40, "of_which_a_hole_counts_in_the_mean": 1, "shift_eV": "the zero", "Ti 2p₃/₂ binding energy from the Fermi level, eV": {"r²SCAN": 455.15, "LAK": 455.02, "PBEsol": 455.59}, "standard_deviation_of_their_initial_state_shifts_in_PBEsol_eV": 0.03}, {"line": "Hf 4f", "layer": "orthorhombic Hf₀.₅Zr₀.₅O₂", "inner_atoms": 12, "of_which_a_hole_counts_in_the_mean": 0, "shift_eV": "the zero", "standard_deviation_of_their_initial_state_shifts_in_PBEsol_eV": 0.11}, {"line": "O 1s", "layer": "orthorhombic Hf₀.₅Zr₀.₅O₂", "inner_atoms": 49, "of_which_a_hole_counts_in_the_mean": 1, "shift_eV": "the zero", "O 1s binding energy from the Fermi level, eV": {"r²SCAN": 531.78, "LAK": 531.75, "PBEsol": 531.77}, "standard_deviation_of_their_initial_state_shifts_in_PBEsol_eV": 0.37, "part of the line that is screening by the other layers, in the continuum model, eV": -0.31}], "the_same_atoms_in_the_clean_stack": [{"atom": "Hf157", "place": "3.0 Å into the orthorhombic Hf₀.₅Zr₀.₅O₂ from the electrode's outer plane at interface 1", "bonds_angstrom": {"O361": 2.05, "O183": 2.087, "O171": 2.1, "O170": 2.126, "O182": 2.158, "O146": 2.348, "O145": 2.828}, "bader_charge": 2.52, "Hf 4f binding energy from the Fermi level, less that of gaseous HfF₄ from the vacuum, eV": {"r²SCAN": -8.4, "LAK": -8.26, "PBEsol": -8.36}, "its_gain_of_electrons_with_the_hole_in_r²SCAN": 0.66}, {"atom": "Ti127", "place": "in the electrode's outer plane at interface 1", "bonds_angstrom": {"N107": 2.048, "N102": 2.066, "N106": 2.086, "O361": 2.131, "O146": 2.156, "O145": 2.179}, "bader_charge": 1.77, "Ti 2p shift, eV": {"r²SCAN": -0.27, "LAK": -0.3, "PBEsol": -0.23}, "parts_of_PBEsol's_shift_eV": {"initial_state": -0.04, "final_state": -0.19}, "Ti 2p₃/₂ binding energy from the Fermi level, eV": {"r²SCAN": 454.88, "LAK": 454.72, "PBEsol": 455.37}}, {"atom": "O361", "place": "1.2 Å outside the electrode's outer plane at interface 1", "bonds_angstrom": {"Hf157": 2.05, "Ti127": 2.131, "Ti126": 2.136, "Ti122": 2.136}, "bader_charge": -1.39, "O 1s shift, eV": {"r²SCAN": -0.44, "LAK": -0.39, "PBEsol": -0.4}, "parts_of_PBEsol's_shift_eV": {"initial_state": 0.02, "final_state": -0.42}, "O 1s binding energy from the Fermi level, eV": {"r²SCAN": 531.34, "LAK": 531.36, "PBEsol": 531.37}}], "with_the_defect": [{"place": "1.2 Å outside the electrode's outer plane at interface 1", "new_bonds_angstrom": {"Ti122–O375": 2.15, "Ti126–O375": 2.15, "Ti127–O375": 2.13, "Hf157–O375": 2.04, "Hf160–O361": 2.14, "O183–Zr189": 2.39, "O183–Hf229": 2.38, "Zr193–O361": 2.27, "Zr196–O361": 2.38}, "broken_bonds_angstrom": {"Ti122–O361": 4.78, "Ti126–O361": 3.69, "Ti127–O361": 4.52, "Hf160–O183": 4.41}, "atoms_with_a_hole": [{"atom": "O375", "which": "added", "place": "1.2 Å outside the electrode's outer plane at interface 1", "bonds_angstrom": {"Hf157": 2.041, "Ti127": 2.126, "Ti122": 2.148, "Ti126": 2.151}, "bader_charge": -1.39, "O 1s shift, eV": {"r²SCAN": -0.38, "LAK": -0.34, "PBEsol": -0.35}, "parts_of_PBEsol's_shift_eV": {"initial_state": 0.04, "final_state": -0.39}, "O 1s binding energy from the Fermi level, eV": {"r²SCAN": 531.4, "LAK": 531.41, "PBEsol": 531.42}}, {"atom": "Hf157", "which": "bonded to the added O", "place": "3.0 Å into the orthorhombic Hf₀.₅Zr₀.₅O₂ from the electrode's outer plane at interface 1", "bonds_angstrom": {"O375": 2.041, "O361": 2.085, "O171": 2.117, "O170": 2.14, "O182": 2.186, "O183": 2.278, "O146": 2.354}, "bader_charge": 2.68}, {"atom": "Ti127", "which": "bonded to the added O", "place": "in the electrode's outer plane at interface 1", "bonds_angstrom": {"N107": 2.048, "N102": 2.065, "N106": 2.089, "O375": 2.126, "O146": 2.149, "O145": 2.178}, "bader_charge": 1.78, "Ti 2p shift, eV": {"r²SCAN": -0.26, "LAK": -0.29, "PBEsol": -0.21}, "parts_of_PBEsol's_shift_eV": {"initial_state": -0.03, "final_state": -0.18}, "Ti 2p₃/₂ binding energy from the Fermi level, eV": {"r²SCAN": 454.89, "LAK": 454.73, "PBEsol": 455.38}, "change_eV": {"r²SCAN": 0.01, "LAK": 0.02, "PBEsol": 0.01}, "parts_of_PBEsol's_change_eV": {"initial_state": 0.01, "final_state": 0.0}}, {"atom": "O361", "which": "2.9 Å from the defect's centre", "place": "3.7 Å into the orthorhombic Hf₀.₅Zr₀.₅O₂ from the electrode's outer plane at interface 1", "bonds_angstrom": {"Hf157": 2.085, "Hf160": 2.14, "Zr193": 2.269, "Zr196": 2.376}, "bader_charge": -1.35}], "near_atoms_angstrom": {"O375": [0.0, 0.0, 0.0], "Hf157": [0.17, 1.05, 1.74], "Ti127": [-0.02, 1.72, -1.25], "Ti122": [-1.48, -0.93, -1.25], "Ti126": [1.5, -0.96, -1.2], "O170": [-1.33, -0.36, 2.35], "O146": [1.39, 2.38, 0.23], "N106": [1.5, 0.77, -2.31], "O361": [1.51, -0.4, 2.44], "N102": [-1.52, 0.81, -2.34], "N105": [0.0, -1.82, -2.34], "O145": [-1.55, 2.62, 0.02], "O363": [-1.54, -2.66, 0.05], "O147": [1.39, -2.88, 0.23], "O144": [-3.21, -0.07, 0.25], "O148": [3.21, -0.25, 0.22], "Ti84": [0.0, -0.09, -3.5]}, "PBEsol's initial-state changes of the near atoms' lines, with no hole, eV": {"Hf157 4f": 0.2, "Ti127 2p": 0.01, "Ti122 2p": 0.0, "Ti126 2p": 0.0, "O170 1s": -0.22, "O146 1s": -0.03, "N106 1s": 0.01, "O361 1s": 0.28, "N102 1s": 0.0, "N105 1s": 0.0, "O145 1s": -0.04, "O363 1s": 0.02, "O147 1s": 0.0, "O144 1s": 0.01, "O148 1s": -0.02, "Ti84 2p": 0.0}}], "median minutes for one hole on 32 CPUs, with each functional starting from the last one's orbitals": {"PBEsol": 30.6, "r²SCAN": 31.0, "LAK": 25.2}, "run_times": ["single points of the ground state in VASP, in PBEsol, then r²SCAN, then LAK, 2 runs (374 to 375 atoms): 4,543 to 4,591 s each on 32 vCPUs (AMD EPYC).", "single points with a core hole in VASP, in PBEsol, then r²SCAN, then LAK, 14 runs (374 to 375 atoms): 2,903 to 10,112 s each on 32 vCPUs (AMD EPYC, Intel Xeon)."]}